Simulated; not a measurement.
{"formula": "RbSrVCl6", "space_group": "P312", "property": "band gap", "method": {"name": "HSE06, without phonons or spin–orbit coupling", "program": "dft", "known_error": "In our tests on 44 magnetic insulators of 3d metals, HSE06 missed the measured gap, mostly an edge of absorption, by 0.7 eV on average, and was usually too wide."}, "notes": ["The least direct gap is taken within one spin.", "Excitations within a partly filled d shell can absorb light far below this gap.", "The remaining notes are on the crystal's structure and ground state.", "r²SCAN+U+rVV10 can choose the wrong magnetic order, or give one to a crystal that really has none."], "caution": "The crystal's structure or ground state is in some doubt; see the notes after the results.", "values": {"band_gap_eV": 3.05, "gap_type": "indirect", "valence_top_at": "M", "conduction_bottom_at": "Γ", "least_direct_gap_eV": 3.11, "least_direct_gap_at": "M", "sizes_of_the_largest_moments_within_atomic_spheres_μB": {"V": 1.76}}, "structure": {"cell": {"a": 6.986, "c": 6.704}, "sites": [["Rb", "1a", 0, 0, 0], ["Sr", "1d", "1/3", "2/3", 0.5], ["V", "1f", "2/3", "1/3", 0.5], ["Cl", "6l", 0.3908, 0.0504, 0.7092]], "relaxed_in": "r²SCAN+U+rVV10 (U = 1 eV on V)", "starting_structure": "a calculated one from the Alexandria database"}, "ground_state": {"method": "r²SCAN+U+rVV10", "program": "dft", "energy_above_hull_meV_per_atom": 74, "band_gap_eV": 1.58, "magnetic_order": "ferromagnetic", "kind_of_order_is_decided_in_this_method": false}, "notes_on_the_results": {"notes": ["Both edges belong to the majority spin.", "The remaining notes are on the crystal's structure and ground state.", "The magnetic order is undecided, since the lowest states are too close to rank with confidence.", "The gap depends on the order: in r²SCAN+U+rVV10 and on the same k-points, another state, with opposed spins and no net moment, has a gap that is 0.07 eV wider."]}, "run_times": {"this_property": ["HSE06 single point with band energies (9 atoms, 3×3×3 k-mesh, bands at 3 k-points, spin-polarised): 56 s on 16 vCPUs (Intel Xeon)."]}}